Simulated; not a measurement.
{"formula": "RbKSiS3", "space_group": "C2/m", "property": "refractive index and optical absorption", "method": {"name": "r²SCAN+rVV10 by independent particles, moved to HSE06's gap, without excitons, local fields, phonons or spin–orbit coupling", "program": "dft", "known_error": "In our tests on 54 crystals with direct gaps over 1.2 eV, it missed the refractive index measured below the gap by 3% on average, while Abbe numbers were about a quarter too high, and absorption near the edge was often only half the measured."}, "notes": ["The onsets share the error of HSE06's gap. In our tests on 150 semiconductors to which it gave 1 to 4 eV, HSE06 missed the measured gap by 0.3 eV on average, and was up to about 1 eV too narrow in ionic ones.", "Coordinates of k are in the reciprocal axes of the conventional cell.", "The remaining notes are on the crystal's structure and ground state.", "The gap in r²SCAN+rVV10 is typically 20 to 30% too narrow, by our tests."], "structure": {"cell": {"a": 13.036, "b": 6.716, "c": 9.427, "beta": 126.4}, "sites": [["Rb", "4i", 0.1968, 0, 0.8144], ["K", "4i", 0.4187, 0, 0.6372], ["Si", "4i", 0.1199, 0, 0.1841], ["S", "4g", 0, 0.241, 0], ["S", "4i", 0.117, 0, 0.4011], ["S", "4i", 0.2977, 0, 0.2332]], "relaxed_in": "r²SCAN+rVV10", "starting_structure": "a calculated one from the Open Quantum Materials Database"}, "values": {"refractive_index_at_long_wavelengths": 1.9, "electronic_permittivity": 3.63, "refractive_index_at_589_nm": 1.96, "refractive_index_at_589_nm_by_polarisation": {"along b": 1.89, "at 10° from a": 1.99, "at 26° from c": 1.99}, "birefringence_at_long_wavelengths": 0.088, "birefringence_at_589_nm": 0.102, "abbe_number": 25, "onset_of_direct_absorption_at_1_per_μm_eV": 4.43, "onset_above_band_gap_eV": 0.59, "onset_of_direct_absorption_at_10_per_μm_eV": 4.97, "direct_absorption_at_589_nm_per_μm": 0, "efficiency_of_an_ideal_solar_cell_0.5_μm_thick_by_direct_absorption_percent": 0.0}, "ground_state": {"method": "r²SCAN+rVV10", "program": "dft", "energy_above_hull_meV_per_atom": 0, "magnetic_order": "none"}, "notes_on_the_results": {"notes": ["Every transition is moved up by 0.70 eV, which makes the least direct gap 3.92 eV, as in HSE06. The band gap in HSE06 is 3.84 eV, and without phonons nothing is absorbed between the two.", "The transition across r²SCAN+rVV10's least direct gap, at the zone-boundary point k = (1, 0, −0.5), is forbidden or nearly so: its Kane energy 2|p|²/m is under 0.01 eV. The first transition at that point whose mean Kane energy is 1 eV or more lies 1.14 eV higher.", "Direct absorption that is under 1 per μm, but can still matter in a thick piece, begins at the least direct gap of 3.92 eV.", "Some polarisation reaches 1 per μm at 4.31 eV, and at 4.77 eV all of them do, a spread of 0.47 eV. The first polarisation lies at 3° from c and the last at 60° from a, 63° apart.", "Up to 11 eV, the mean ε₂, smoothed by 0.1 eV, has peaks of 2.5 at 5.6 eV and 7.5 at 8.8 eV.", "The remaining notes are on the crystal's structure and ground state.", "The crystal's relaxation began in space group P-1 with 12 atoms in the primitive cell, and ended within 0.03 Å of the higher symmetry of space group C2/m."]}, "run_times": {"this_property": ["HSE06 single point with band energies (12 atoms, 18 k-points, bands at 8 k-points): 7 s on 16 vCPUs (AMD EPYC).", "r²SCAN+rVV10 single point with independent-particle optics (12 atoms, 60 k-points, 100 bands, k·p interpolation between the k-points): 25 s on 16 vCPUs (Intel Xeon).", "r²SCAN+rVV10 single point with independent-particle optics (12 atoms, 60 k-points, 1 k-point for the optics, 26 empty bands): 6 s on 16 vCPUs (AMD EPYC).", "Together these used 10 vCPU-minutes."]}}